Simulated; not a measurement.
{"formula": "Mg7Zn", "space_group": "I4/mmm", "property": "relaxed structure and formation energy", "method": {"name": "r²SCAN", "program": "dft", "known_error": "On alloys and other crystals with few anions or none in our tests, it missed measured formation enthalpies by 0.05 eV per atom and volumes by 1.5% on average. Its competing phases and elements may have used any of our builds. Put on one zero, their energies agreed within 0.13 meV per atom in nine of ten, but about one magnetic run in fifty ended in another state."}, "notes": ["A learned potential took the relaxation's first steps, and DFT finished it. No distortion of lower symmetry was looked for, except any that an order of spins or orbitals brings, so the crystal may be unstable against one.", "The hull is built from a list of measured and predicted phases of these elements, in the same method. Most of those were relaxed by a learned potential and then loosely by DFT, which in a few left the potential's cell as it was.", "The states at the Fermi level are averaged over about 0.1 eV.", "A label such as Mg1 counts that element's sites, in the structure's order.", "The formation energy is relative to hcp Mg and hcp Zn."], "caution": "Some of these results are doubtful; see the notes after them.", "values": {"formation_energy_eV_per_atom": 0.012, "energy_above_hull_meV_per_atom": 43, "cohesive_energy_eV_per_atom": 1.67, "band_gap_eV": 0.0, "states_at_fermi_level_per_eV_per_atom": 0.38, "unenhanced_sommerfeld_coefficient_mJ_per_K2_per_mol_of_atoms": 0.89, "density_g_per_cm3": 2.3, "volume_Å3_per_atom": 21.27, "magnetic_order": "none", "dimensions_of_bonding": 3, "is_polar": false, "nearest_neighbours_Å": {"Mg–Mg": 3.01, "Mg–Zn": 3.01}, "neighbours": {"Mg1": "8 Mg at 3.01 Å and 4 Zn at 3.15 Å [cuboctahedron]", "Mg2": "12 Mg (4 at 3.15, 4 at 3.16 and 4 at 3.19 Å) [cuboctahedron]", "Mg3": "10 Mg at 3.01 to 3.19 Å and 2 Zn at 3.01 Å [cuboctahedron]", "Zn": "12 Mg (8 at 3.01 and 4 at 3.15 Å) [cuboctahedron]"}, "lowest_mixture_of_other_formulas": [{"formula": "Mg", "share_of_atoms": 0.812}, {"formula": "MgZn2", "space_group": "P6_3/mmc", "share_of_atoms": 0.188, "formation_energy_eV_per_atom": -0.165, "structure_is_from": "the Materials Project"}], "energy_above_that_mixture_meV_per_atom": 43}, "structure": {"cell": {"a": 4.448, "c": 17.198}, "sites": [["Mg", "2a", 0, 0, 0], ["Mg", "4e", 0, 0, 0.2486], ["Mg", "8g", 0, 0.5, 0.1182], ["Zn", "2b", 0, 0, 0.5]], "relaxed_in": "r²SCAN", "before_relaxation": {"source": "a calculated one from the Alexandria database", "space_group": "I4/mmm", "cell": {"a": 4.396, "c": 17.954}, "sites": [["Mg", "2a", 0, 0, 0], ["Mg", "4e", 0, 0, 0.2491], ["Mg", "8g", 0, 0.5, 0.1195], ["Zn", "2b", 0, 0, 0.5]]}}, "notes_on_the_results": {"notes": ["Another structure of this formula, one from the Materials Project in space group P-6m2, lies 5 meV per atom below the crystal, which counts as a tie, and has nearly the same volume.", "No moments survive from a start with parallel spins."]}, "run_times": {"relaxation_and_ground_state": ["The learned potential PET-MAD, first guess at the structure, which DFT may not use (8 atoms): 12 s on 4 vCPUs (AMD EPYC).", "r²SCAN single point, 4 runs (8 atoms): from 7 s (243 k-points, light settings) to 10 s (243 k-points, spin-polarised, light settings) on 4 vCPUs (AMD EPYC), summing to 37 s.", "r²SCAN relaxation (8 atoms, 243 k-points, 5 steps): 15 s on 4 vCPUs (AMD EPYC).", "r²SCAN single point with band energies (8 atoms, 243 k-points, bands at 157 k-points): 8 s on 16 vCPUs (AMD EPYC).", "Together these used 6.4 vCPU-minutes."]}}